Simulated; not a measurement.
{"formula": "La2O3", "space_group": "P-3m1", "property": "Bader charges", "method": {"name": "r²SCAN, with Bader's analysis of the density", "program": "our DFT code", "known_error": "In our tests on over 100 crystals, our DFT code's and VASP's mean charges of an element differed by 0.01 e in the median, and by about 0.3 e at most, in perchlorates, where our DFT code's match a calculation with all the electrons."}, "notes": ["Sites are numbered by element in the order of the structure's list, and are given only where an element's atoms differ by 0.05 e or more.", "A Bader charge is not an oxidation state: in a salt it's usually smaller, and in an alloy it also counts how the atoms share the space.", "Our own script averages the atoms' charges, and gives any maximum of the density on a bond between two like atoms of a non-metal or metalloid to those atoms.", "The remaining notes are on the crystal's structure and ground state.", "The gap in r²SCAN is typically 20 to 30% too narrow, by our tests."], "caution": "The crystal's structure or ground state is in some doubt; see the notes after the results.", "values": {"mean_charges_e": {"La": 2.09, "O": -1.39}, "charges_of_unlike_sites_e": {"O1": -1.44, "O2": -1.37}, "mean_basin_volumes_Å3": {"La": 18.8, "O": 14.8}}, "structure": {"cell": {"a": 3.935, "c": 6.126}, "sites": [["La", "2d", "1/3", "2/3", 0.2461], ["O", "1a", 0, 0, 0], ["O", "2d", "1/3", "2/3", 0.6461]], "relaxed_in": "r²SCAN", "starting_structure": "a calculated one from the Alexandria database"}, "ground_state": {"method": "r²SCAN", "program": "our DFT code", "energy_above_hull_meV_per_atom": 0, "magnetic_order": "none"}, "notes_on_the_results": {"notes": ["The remaining notes are on the crystal's structure and ground state.", "The crystal's relaxation moved far from the starting structure.", "The crystal's relaxation began in space group C2/m with 15 atoms in the primitive cell, and ended within 0.03 Å of the higher symmetry of space group P-3m1."]}, "run_times": {"this_property": ["Our DFT code, r²SCAN single point with Bader charges (5 atoms, 450 k-points): 6 s on 4 vCPUs (AMD EPYC)."]}}